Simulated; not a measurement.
{"formula": "K2Ag2HfTe4", "space_group": "C222", "property": "refractive index and optical absorption", "method": {"name": "r²SCAN+rVV10 by independent particles, moved to HSE06's gap, without excitons, local fields, phonons or spin–orbit coupling", "program": "dft", "known_error": "In our tests on 54 crystals with direct gaps over 1.2 eV, it missed the refractive index measured below the gap by 3% on average, while Abbe numbers were about a quarter too high, and absorption near the edge was often only half the measured."}, "notes": ["If p, d or f levels of Te form a band edge, spin–orbit coupling mixes them, which can brighten a weak or forbidden transition, though not one that parity forbids, and can shrink the spread between polarisations.", "The onsets share the error of HSE06's gap. In our tests on nine compounds of Cu with an early transition metal, HSE06 was usually too wide, by 0.3 eV on average, and in two such oxides of Ag it was within 0.25.", "Coordinates of k are in the reciprocal axes of the conventional cell.", "The remaining notes are on the crystal's structure and ground state.", "r²SCAN+rVV10 puts Cu's and Ag's filled d levels too high, so such a compound's gap is typically 0.6 to 1.1 eV too narrow, and can close."], "values": {"refractive_index_at_long_wavelengths": 2.52, "electronic_permittivity": 6.35, "refractive_index_at_589_nm": 2.83, "refractive_index_at_589_nm_by_polarisation": {"along a": 2.83, "along b": 2.9, "along c": 2.77}, "birefringence_at_long_wavelengths": 0.072, "birefringence_at_589_nm": 0.139, "abbe_number": null, "onset_of_direct_absorption_at_1_per_μm_eV": 2.49, "onset_above_band_gap_eV": 0.5, "onset_of_direct_absorption_at_10_per_μm_eV": 2.89, "direct_absorption_at_589_nm_per_μm": 0, "efficiency_of_an_ideal_solar_cell_0.5_μm_thick_by_direct_absorption_percent": 12.3}, "structure": {"cell": {"a": 6.384, "b": 14.594, "c": 6.373}, "sites": [["K", "4k", 0.25, 0.25, 0.2517], ["Ag", "2a", 0, 0, 0], ["Ag", "2c", 0.5, 0, 0.5], ["Hf", "2b", 0, 0.5, 0], ["Te", "8l", 0.2423, 0.3864, 0.7579]], "relaxed_in": "r²SCAN+rVV10", "starting_structure": "a calculated one, made by putting other elements into a structure from the Materials Project or the Crystallography Open Database and relaxing it with the learned potential PET-OMat"}, "ground_state": {"method": "r²SCAN+rVV10", "program": "dft", "energy_above_hull_meV_per_atom": 16, "magnetic_order": "none"}, "notes_on_the_results": {"notes": ["Every transition is moved up by 0.42 eV, which makes the least direct gap 2.16 eV, as in HSE06. The band gap in HSE06 is 1.99 eV, and without phonons nothing is absorbed between the two.", "The transition across r²SCAN+rVV10's least direct gap, at the zone-boundary point k = (0, 0, 0.5), is weak: its Kane energy 2|p|²/m is 0.39 eV, as a mean over polarisations (1.2 along a, 0.00 along b and 0.00 along c). The first transition at that point whose mean Kane energy is 1 eV or more lies 1.78 eV higher.", "Direct absorption that is under 1 per μm, but can still matter in a thick piece, begins at the least direct gap of 2.16 eV.", "Some polarisation reaches 1 per μm at 2.20 eV, and at 2.69 eV all of them do, a spread of 0.49 eV. By axis, it is first reached at 2.20 eV along a, 2.62 eV along b and 2.69 eV along c.", "Up to 9 eV, the mean ε₂, smoothed by 0.1 eV, has peaks of 11 at 3.5 eV, 7.1 at 4.6 eV and 7.0 at 6.7 eV.", "The mean index rises by 0.3517 from 656 to 486 nm, for an Abbe number of 5.2, which doesn't count, since the crystal absorbs at or near those wavelengths.", "Sunlight (AM1.5G) offers 14.8 mA/cm² above the band gap of 1.99 eV, of which a film 500 nm thick on a mirror, with no reflection at its front, absorbs 8.0 by direct transitions. With only the radiative loss of a perfect absorber with that gap, a film's efficiency would be 12.3%."]}, "run_times": {"this_property": ["HSE06 single point with band energies (9 atoms, 36 k-points, bands at 4 k-points): 31 s on 16 vCPUs (Intel Xeon).", "r²SCAN+rVV10 single point with independent-particle optics (9 atoms, 75 k-points, 130 bands, k·p interpolation between the k-points): 2.0 min on 4 vCPUs (Intel Xeon).", "r²SCAN+rVV10 single point with independent-particle optics (9 atoms, 75 k-points, 1 k-point for the optics, 24 empty bands): 67 s on 4 vCPUs (Intel Xeon).", "Together these used 21 vCPU-minutes."]}}